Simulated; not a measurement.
{"formula": "IrSi", "space_group": "Pnma", "property": "core-level binding energy in X-ray photoemission", "of": {"line": "Si 2p3/2"}, "method": {"name": "HSE06 without the valence electrons' spin–orbit coupling, with a core electron lifted to the Fermi level on one atom in a supercell of 32 atoms, and the valence electrons relaxed (ΔSCF)", "program": "dft", "known_error": "In our tests without moments, this calculation in HSE06 missed 25 measured lines of B to Ti by 0.45 eV on average, mostly on the low side."}, "notes": ["The energies are the calculation's own, with no measured line to set their scale. In the supercell, the DFT code's search for a lower state of the electrons was off. Satellites, vibrations and surfaces are left out."], "caution": "The crystal's structure or ground state is in some doubt; see the notes after the results.", "structure": {"cell": {"a": 5.542, "b": 3.25, "c": 6.272}, "sites": [["Ir", "4c", 0.0012, 0.25, 0.2053], ["Si", "4c", 0.1813, 0.25, 0.563]], "relaxed_in": "r²SCAN", "starting_structure": "a measured one from the Crystallography Open Database"}, "values": {"binding_energy_from_the_fermi_level_eV": 99.44, "counted_from": "the Fermi level"}, "ground_state": {"method": "r²SCAN", "program": "dft", "energy_above_hull_meV_per_atom": 0, "magnetic_order": "none"}, "notes_on_the_results": {"notes": ["The same calculation in plain r²SCAN gives 101.19 eV. Part of that difference is the core's own, and alike in all of the element's crystals.", "The remaining notes are on the crystal's structure and ground state.", "Learned potentials relaxed some other structures of this formula and put them higher, and DFT didn't calculate them, so one may still be lower."]}, "run_times": {"this_property": ["HSE06 single point (8 atoms, 256 k-points): 67 s on 16 vCPUs (AMD EPYC).", "HSE06 ΔSCF core-level binding energy from a ground state and a spin-polarised core-hole run (32 atoms, 4×4×4 k-mesh): 25 min on 32 vCPUs (AMD EPYC).", "r²SCAN single point (8 atoms, 256 k-points): 11 s on 4 vCPUs (AMD EPYC).", "r²SCAN ΔSCF core-level binding energy from a ground state and a spin-polarised core-hole run (32 atoms, 4×4×4 k-mesh): 85 s on 16 vCPUs (AMD EPYC).", "Together these used 14 vCPU-hours."]}}